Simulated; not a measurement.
{"material": "amorphous SiO₂/largely crystalline HfO₂ with an oxide layer of 50% B and 50% Ba, at 10.9×10¹⁴ cations/cm²", "family": "thinner and thicker dipole layers between amorphous silica and largely crystalline hafnia", "design": {"dopant": "B", "codopant": "Ba", "share": 50, "cations": 12}, "added_cations_1e14_per_cm2": {"B": 5.44, "Ba": 5.44}, "method": "Learned potentials made this structure. NEP89 quenched the two films, and PET-MAD relaxed them, and then, with every mass set to 25 u, melted the middle of the stack at 5000 K, held it at 3200 K for 4.5 ps, cooled it to 1400 K in 9 ps and then to 100 K, and relaxed it. r²SCAN at 500 eV (PAW, Γ point, dipole correction) then relaxed it for up to 12 steps, towards 0.12 eV/Å. Atoms tagged 0 stayed where the potentials put them, and those tagged 2 moved as one body. The undoped stacks' and crystalline oxides' values were calculated beforehand in the DFT code, with the same PAW files. A threshold shift is the vacuum step of a blank, which is the same stack with a layer of HfO₂, less this stack's. The blank's layer has as many cations as this one. What HSE06 adds to the blank is taken from a blank with eight. No cell was tested for whether bonds still join the silica to the hafnia.", "check_against_measurements": "At this dose the method failed its check. With La, Al and Y, mean shifts from the blank were 0.37 V off, where predicting no shift gives 0.29, though the three came out in the measured order. From the stack with no layer, which wasn't the check's zero, they were 0.20 V off. The measured values were interpolated or scaled from other doses, and the other elements and quantities are unchecked at this one. No measured shift was compared for B. No measured shift was compared for Ba.", "limits": "There is no silicon channel, gate metal or fixed charge, and the layer was put at the interface by hand. The potentials have no explicit long-range electrostatics. PET-MAD's energies favour large dipoles more than r²SCAN's do, so it probably exaggerates differences between layers. The slab's free faces can set its gap. The melt's height is fixed by an assumed volume for each oxide, which the added thickness mostly repeats.", "note": "This is one small glass. Its step scatters from glass to glass by 0.6 to 1.2 V, depending on the layer, so only the mean of many is a prediction. A state's shares are as the DFT code divides it among the atoms, and another division would give other shares.", "zero_of_the_shifts": "The blank only adds HfO₂ to HfO₂, which should shift nothing, yet its vacuum step lies 0.41 ± 0.05 V from that of the stack with no layer, for an unknown cause. So the zero of these shifts is unsure by about that much, and those from the blank were mostly more negative than the measured ones.", "threshold_shift_of_all_cells_V": {"mean": -1.171, "standard_error": 0.091, "cells": 126, "mean_from_the_stack_with_no_layer": -0.758}, "r2SCAN": {"vacuum_step_hafnia_less_silica_eV": 2.127, "slab_gap_eV": 2.08, "highest_filled_state_shares": {"O": 0.96, "Si": 0.0, "Hf": 0.04, "B": 0.0, "Ba": 0.0}, "lowest_empty_state_shares": {"O": 0.7, "Si": 0.28, "Hf": 0.0, "B": 0.0, "Ba": 0.02}, "threshold_shift_V": -3.735, "largest_force_left_eV_per_angstrom": 0.06, "dopants": {"B": {"effective_coordination_number": 3.08, "oxygen_bond_angstrom": 1.387, "share_of_its_oxygens_on_Si": 0.25, "share_of_its_oxygens_on_Hf": 0.5}, "Ba": {"effective_coordination_number": 5.18, "oxygen_bond_angstrom": 2.667, "share_of_its_oxygens_on_Si": 0.52, "share_of_its_oxygens_on_Hf": 0.48}}, "Si_O_Si_bridges": 42, "oxygens_on_one_Si": 12, "O_O_bonds": 0}, "structure_from_the_learned_potentials": {"cell_angstrom": [10.5, 10.5, 31.0], "elements": "O Si O O O O Si O O O Si O O O Si O O Si O Si O Si O O O Si O Si Si O Si Si O O O O Si O O O O O Si O O O O O Si Si Si Si O O O O O O O O Si O O Si Si Si O O Si O Si O Hf O O O Hf Hf Hf O O O Hf Hf O O O Hf Hf O O Hf O O O O Hf O O Hf Hf Hf O O O O O O Hf O Hf O O O O O Hf O Hf Hf O Hf O Hf O O O O O O Hf O Hf O O O O O Hf Hf O O O O O O O O O B O O O O O O O Ba Ba B B O Ba B B Ba Ba O O Ba B", "tags": "101011110110010110111010100010111101110000100001001010100100000101101100222222211122122112121111122112221122211121212121212121212211221212111211111111111111111111111111111", "positions_angstrom": [[8.907, 0.629, 17.193], [9.276, 6.598, 9.026], [1.289, 10.412, 10.567], [2.996, 5.014, 5.309], [7.736, 3.408, 10.493], [5.549, 9.68, 12.479], [2.003, 5.102, 15.19], [0.198, 0.696, 12.886], [1.563, 6.036, 7.04], [8.483, 6.18, 10.399], [0.28, 0.978, 11.317], [9.256, 2.443, 7.594], [2.486, 1.594, 9.033], [8.898, 9.208, 12.708], [8.118, 1.306, 7.483], [9.245, 1.13, 10.684], [1.783, 3.766, 16.05], [5.619, 5.34, 8.58], [4.749, 3.24, 15.244], [2.781, 0.359, 10.039], [3.2, 6.182, 15.492], [3.418, 9.474, 7.563], [5.247, 4.394, 12.722], [8.483, 7.932, 8.508], [3.822, 0.738, 11.214], [4.455, 5.193, 6.012], [5.246, 6.572, 5.65], [1.819, 4.564, 6.376], [5.244, 8.292, 13.361], [4.248, 5.209, 7.67], [5.213, 0.708, 12.044], [0.84, 3.767, 10.487], [3.628, 6.225, 11.85], [2.214, 4.565, 13.584], [0.328, 7.123, 8.972], [10.002, 4.294, 11.205], [9.867, 10.011, 13.714], [4.938, 1.766, 13.205], [0.644, 3.569, 8.881], [4.739, 2.2, 7.726], [10.146, 8.079, 6.598], [4.772, 8.794, 6.987], [2.189, 5.664, 12.344], [6.522, 4.073, 8.061], [7.016, 1.912, 6.449], [3.622, 9.763, 9.166], [6.17, 6.789, 8.108], [6.608, 1.099, 11.274], [5.922, 2.996, 6.97], [5.887, 7.631, 6.734], [7.767, 1.799, 10.38], [8.675, 8.676, 7.082], [0.775, 6.187, 15.318], [8.685, 10.321, 7.131], [1.116, 2.351, 11.194], [0.257, 4.085, 6.273], [2.465, 3.141, 6.898], [1.342, 6.905, 12.845], [2.119, 8.528, 7.416], [7.323, 1.287, 8.897], [10.026, 3.853, 7.727], [3.101, 0.407, 6.83], [5.366, 3.873, 5.71], [5.494, 3.205, 13.86], [0.922, 7.451, 7.479], [8.476, 4.69, 11.179], [7.94, 4.954, 12.657], [9.201, 5.213, 8.127], [5.115, 5.708, 11.797], [5.549, 5.402, 10.215], [3.167, 1.871, 7.578], [7.318, 8.254, 6.244], [9.733, 2.414, 24.161], [8.378, 9.418, 25.622], [3.127, 5.914, 25.632], [8.378, 5.914, 25.623], [9.746, 5.913, 24.155], [7.076, 4.162, 25.261], [9.745, 9.416, 24.153], [10.056, 6.03, 22.141], [3.236, 9.682, 18.061], [6.962, 2.429, 21.512], [1.831, 7.664, 25.262], [7.083, 7.665, 25.253], [2.004, 5.613, 21.386], [8.319, 0.678, 23.672], [5.928, 2.416, 25.69], [0.441, 4.328, 21.615], [8.642, 8.942, 20.514], [3.069, 4.157, 23.681], [9.448, 6.049, 17.692], [1.823, 0.666, 25.269], [7.673, 3.685, 19.015], [4.607, 9.435, 22.036], [5.076, 8.018, 19.822], [2.727, 9.695, 15.724], [5.84, 7.603, 21.564], [0.675, 2.414, 25.691], [5.598, 4.162, 23.877], [6.244, 0.583, 21.517], [3.668, 4.293, 21.304], [4.493, 5.915, 24.159], [0.35, 4.162, 23.878], [5.938, 5.92, 25.681], [7.59, 6.894, 20.845], [10.204, 2.383, 22.01], [3.082, 7.667, 23.677], [5.597, 0.668, 23.877], [4.481, 2.416, 24.168], [2.16, 0.209, 20.708], [3.692, 9.544, 20.037], [4.236, 4.286, 19.486], [5.939, 9.413, 25.683], [6.247, 8.284, 14.62], [5.608, 7.666, 23.865], [5.119, 0.575, 19.91], [7.076, 0.667, 25.26], [7.986, 0.436, 20.289], [4.493, 9.416, 24.161], [10.125, 7.952, 17.803], [3.119, 2.417, 25.65], [0.887, 7.522, 21.475], [8.32, 4.156, 23.673], [8.62, 2.445, 20.417], [0.686, 5.918, 25.686], [10.091, 9.131, 21.918], [3.127, 9.418, 25.633], [4.02, 2.338, 22.08], [0.349, 0.669, 23.878], [3.068, 0.678, 23.682], [8.312, 5.703, 19.338], [4.757, 5.905, 22.038], [1.825, 4.162, 25.268], [8.37, 2.416, 25.641], [0.491, 8.994, 14.248], [0.36, 7.665, 23.868], [7.113, 3.046, 13.865], [8.333, 7.667, 23.668], [1.989, 1.493, 21.99], [2.049, 7.87, 14.74], [7.104, 9.226, 21.811], [0.685, 9.412, 25.684], [1.947, 3.142, 20.892], [10.1, 7.377, 19.884], [9.957, 9.754, 18.878], [5.899, 7.09, 12.349], [9.72, 4.308, 20.109], [6.604, 6.174, 18.241], [8.9, 4.354, 14.743], [9.583, 0.495, 18.377], [6.118, 8.046, 16.929], [1.577, 8.201, 17.084], [2.34, 8.052, 20.302], [9.924, 1.661, 19.002], [7.131, 10.031, 15.998], [7.93, 8.103, 18.582], [1.906, 4.848, 10.927], [5.502, 2.543, 18.183], [2.563, 1.739, 14.706], [8.61, 10.175, 16.115], [6.508, 8.856, 15.883], [9.156, 0.304, 14.907], [9.128, 6.926, 14.287], [6.869, 7.483, 17.958], [8.028, 4.063, 13.829], [9.837, 3.454, 17.006], [3.858, 6.451, 18.131], [9.192, 8.823, 16.304], [3.708, 8.279, 13.646], [7.476, 8.863, 10.878], [2.514, 9.28, 17.006]]}, "structure_after_r2SCAN": {"cell_angstrom": [10.5, 10.5, 31.0], "elements": "O Si O O O O Si O O O Si O O O Si O O Si O Si O Si O O O Si O Si Si O Si Si O O O O Si O O O O O Si O O O O O Si Si Si Si O O O O O O O O Si O O Si Si Si O O Si O Si O Hf O O O Hf Hf Hf O O O Hf Hf O O O Hf Hf O O Hf O O O O Hf O O Hf Hf Hf O O O O O O Hf O Hf O O O O O Hf O Hf Hf O Hf O Hf O O O O O O Hf O Hf O O O O O Hf Hf O O O O O O O O O B O O O O O O O Ba Ba B B O Ba B B Ba Ba O O Ba B", "tags": "101011110110010110111010100010111101110000100001001010100100000101101100222222211122122112121111122112221122211121212121212121212211221212111211111111111111111111111111111", "positions_angstrom": [[8.67, 1.102, 16.844], [9.276, 6.598, 9.026], [1.253, 10.418, 10.504], [2.996, 5.014, 5.309], [7.671, 3.429, 10.518], [5.424, 9.702, 12.413], [1.809, 5.214, 15.023], [0.17, 0.622, 12.828], [1.563, 6.036, 7.04], [8.482, 6.162, 10.381], [0.26, 0.985, 11.288], [9.256, 2.443, 7.594], [2.486, 1.594, 9.033], [8.702, 9.334, 12.408], [8.118, 1.306, 7.483], [9.251, 1.225, 10.636], [1.638, 3.892, 15.904], [5.619, 5.34, 8.58], [4.658, 3.357, 15.182], [2.758, 0.356, 10.038], [2.922, 6.359, 15.371], [3.418, 9.474, 7.563], [5.149, 4.426, 12.668], [8.483, 7.932, 8.508], [3.781, 0.79, 11.187], [4.455, 5.193, 6.012], [5.246, 6.572, 5.65], [1.819, 4.564, 6.376], [5.081, 8.372, 13.368], [4.248, 5.209, 7.67], [5.161, 0.748, 12.037], [0.811, 3.763, 10.497], [3.582, 6.292, 11.674], [2.119, 4.693, 13.428], [0.328, 7.123, 8.972], [9.954, 4.22, 11.212], [9.601, 10.037, 13.546], [4.852, 1.799, 13.187], [0.644, 3.569, 8.881], [4.739, 2.2, 7.726], [10.146, 8.079, 6.598], [4.772, 8.794, 6.987], [2.129, 5.787, 12.195], [6.522, 4.073, 8.061], [7.016, 1.912, 6.449], [3.622, 9.763, 9.166], [6.17, 6.789, 8.108], [6.546, 1.113, 11.24], [5.922, 2.996, 6.97], [5.887, 7.631, 6.734], [7.738, 1.817, 10.398], [8.675, 8.676, 7.082], [0.513, 6.21, 15.04], [8.685, 10.321, 7.131], [1.136, 2.352, 11.199], [0.257, 4.085, 6.273], [2.465, 3.141, 6.898], [1.31, 7.069, 12.612], [2.119, 8.528, 7.416], [7.323, 1.287, 8.897], [10.026, 3.853, 7.727], [3.101, 0.407, 6.83], [5.366, 3.873, 5.71], [5.414, 3.238, 13.816], [0.922, 7.451, 7.479], [8.449, 4.695, 11.213], [7.939, 5.02, 12.68], [9.201, 5.213, 8.127], [5.056, 5.757, 11.789], [5.562, 5.454, 10.204], [3.167, 1.871, 7.578], [7.318, 8.254, 6.244], [9.16, 2.918, 23.958], [7.805, 9.922, 25.419], [2.554, 6.417, 25.429], [7.805, 6.417, 25.42], [9.173, 6.416, 23.952], [6.503, 4.665, 25.058], [9.172, 9.919, 23.95], [9.496, 6.527, 21.931], [2.632, 10.162, 17.803], [6.366, 2.922, 21.298], [1.258, 8.167, 25.059], [6.51, 8.168, 25.05], [1.452, 6.126, 21.184], [7.746, 1.182, 23.468], [5.355, 2.92, 25.487], [-0.106, 4.833, 21.428], [8.094, 9.496, 20.358], [2.496, 4.66, 23.478], [9.001, 6.591, 17.474], [1.25, 1.17, 25.066], [7.142, 4.244, 18.899], [4.016, 9.943, 21.813], [4.511, 8.496, 19.637], [2.339, 9.807, 15.454], [5.283, 8.085, 21.394], [0.102, 2.918, 25.488], [5.025, 4.665, 23.674], [5.638, 1.082, 21.32], [3.118, 4.773, 21.143], [3.92, 6.418, 23.956], [-0.223, 4.665, 23.675], [5.365, 6.423, 25.478], [6.971, 7.288, 20.68], [9.593, 2.903, 21.793], [2.509, 8.17, 23.474], [5.024, 1.172, 23.674], [3.908, 2.919, 23.965], [1.629, 0.735, 20.493], [3.126, 10.026, 19.822], [3.698, 4.747, 19.325], [5.366, 9.916, 25.48], [6.062, 8.51, 14.634], [5.035, 8.169, 23.662], [4.546, 1.052, 19.684], [6.503, 1.17, 25.057], [7.409, 0.959, 20.098], [3.92, 9.919, 23.958], [9.734, 8.447, 17.765], [2.546, 2.921, 25.447], [0.352, 8.006, 21.342], [7.747, 4.659, 23.47], [8.056, 2.944, 20.26], [0.113, 6.421, 25.482], [9.557, 9.651, 21.732], [2.554, 9.921, 25.43], [3.478, 2.812, 21.873], [-0.224, 1.172, 23.675], [2.495, 1.181, 23.479], [7.802, 6.226, 19.181], [4.174, 6.41, 21.838], [1.252, 4.665, 25.065], [7.797, 2.92, 25.438], [0.022, 8.893, 14.18], [-0.213, 8.168, 23.665], [7.023, 3.066, 13.721], [7.76, 8.17, 23.465], [1.438, 1.976, 21.807], [1.744, 7.948, 14.529], [6.533, 9.725, 21.6], [0.112, 9.915, 25.481], [1.397, 3.638, 20.732], [9.522, 7.864, 19.757], [9.435, 10.274, 18.716], [5.799, 7.118, 12.433], [9.273, 4.823, 19.837], [6.129, 6.692, 17.983], [8.483, 4.507, 14.939], [9.123, 0.991, 18.134], [5.564, 8.719, 16.91], [1.149, 8.44, 16.91], [1.717, 8.577, 20.06], [9.337, 2.153, 18.815], [6.769, 10.493, 15.813], [7.41, 8.598, 18.492], [1.826, 4.928, 10.808], [5.059, 3.037, 18.046], [2.426, 1.839, 14.684], [8.273, 10.562, 15.886], [6.141, 9.319, 15.823], [8.809, 0.454, 14.581], [8.592, 7.066, 14.673], [6.34, 8.029, 17.852], [7.861, 4.14, 13.867], [9.76, 4.026, 17.125], [3.376, 6.876, 18.042], [8.77, 9.225, 16.231], [3.539, 8.356, 13.569], [7.208, 8.768, 10.766], [2.046, 9.542, 16.772]]}, "run_times": ["melt and quench of 2 cells with the learned potential PET-MAD, 64 runs (171 atoms): 2,115 to 7,243 s each on 4 vCPUs (AMD EPYC, Intel Xeon).", "r²SCAN relaxation, 126 runs (171 atoms): 145 to 894 s each on 16 vCPUs (AMD EPYC, Intel Xeon).", "HSE06 single point, 4 runs (171 atoms): 556 to 896 s each on 16 vCPUs (AMD EPYC, Intel Xeon)."]}